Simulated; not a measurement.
{"formula": "La4PSe3", "space_group": "Cmmm", "property": "surface energy and work function", "of": {"face": "(2 0 1)", "termination": "La, with La2PSe3 at 0.08 Å beneath it as cut"}, "method": {"name": "r²SCAN+rVV10 on a slab", "program": "dft", "known_error": "In our r²SCAN tests, work functions were 0.2 eV too low on average and up to 0.7 (37 faces of 16 crystals), and five elements' mean surface energies within 21% of measurement; compounds' are untested."}, "notes": ["The surface stress is rough: in our test on one face of a metal, it went from 0.8 to 1.9 N/m with the mesh and the thickness.", "The cut breaks 8.1 La–Se (3.04 to 3.12 Å) and 2.7 La–P (2.95 Å) bonds per nm², for the two new faces together.", "The slab is bare and stoichiometric. A learned potential (PET-OMat) chose its cut and starting positions, from which r²SCAN+rVV10 relaxed it. A reconstruction may have been missed, and no other thickness was tried."], "structure": {"cell": {"a": 8.618, "b": 12.162, "c": 4.277}, "sites": [["La", "4g", 0.2636, 0, 0], ["La", "4j", 0, 0.2581, 0.5], ["P", "2c", 0.5, 0, 0.5], ["Se", "2d", 0, 0, 0.5], ["Se", "4e", 0.25, 0.25, 0]], "relaxed_in": "r²SCAN+rVV10", "starting_structure": "a calculated one from the Open Quantum Materials Database", "slab": {"atoms": 32, "thickness_A": 12.1, "surface_cell": {"a": 8.59, "b": 8.59, "gamma": 90.1}}}, "values": {"surface_energy_J_per_m2": 0.78, "work_function_eV": 2.39, "tensile_surface_stress_averaged_over_directions_N_per_m": 1.1, "outer_atoms_move_out_from_slab_middle_A": {"La": -0.22}}, "ground_state": {"method": "r²SCAN+rVV10", "program": "dft", "energy_above_hull_meV_per_atom": 2, "magnetic_order": "none"}, "run_times": {"this_property": ["The learned potential PET-OMat, first guess at the structure, which DFT may not use (8 atoms): 9 s on 4 vCPUs (AMD EPYC).", "The learned potential PET-OMat, screening and relaxations of candidate slabs, 3 runs (at most 112 atoms): from 26 s (1 face) to 2.8 min (13 faces) on 16 vCPUs, summing to 3.8 min.", "r²SCAN+rVV10 relaxation in a fixed cell, 4 runs (cell with vacuum): from 26 s (16 atoms, 45 k-points, 5 steps) to 1.9 min (32 atoms, 25 k-points, 5 steps) on 16 vCPUs, summing to 4.2 min.", "r²SCAN+rVV10 single point, 8 runs: from 18 s (8 atoms, 1,040 k-points) to 2.1 min (32 atoms, 56 k-points, cell with vacuum) on 16 vCPUs, summing to 7.4 min.", "Together these used 4.1 vCPU-hours.", "These runs were for 4 cuts of its faces together."]}}